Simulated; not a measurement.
{"formula": "MgPd14Zn", "space_group": "P4/mmm", "property": "Bader charges", "method": {"name": "r²SCAN, with Bader's analysis of the density", "program": "our DFT code", "known_error": "In our tests on over 100 crystals, our DFT code's and VASP's mean charges of an element differed by 0.01 e in the median, and by about 0.3 e at most, in perchlorates, where our DFT code's match a calculation with all the electrons."}, "notes": ["Sites are numbered by element in the order of the structure's list, and are given only where an element's atoms differ by 0.05 e or more.", "A Bader charge is not an oxidation state: in a salt it's usually smaller, and in an alloy it also counts how the atoms share the space.", "Our own script averages the atoms' charges, and gives any maximum of the density on a bond between two like atoms of a non-metal or metalloid to those atoms.", "Electrons between the atoms, as in an electride, count as an atom's unless the density has a maximum there."], "values": {"mean_charges_e": {"Mg": 1.62, "Pd": -0.16, "Zn": 0.59}, "charges_of_unlike_sites_e": {"Pd1": -0.01, "Pd2": -0.01, "Pd3": -0.04, "Pd4": -0.31, "Pd5": -0.19}, "mean_basin_volumes_Å3": {"Mg": 5.2, "Pd": 15.8, "Zn": 11.1}}, "structure": {"cell": {"a": 5.515, "c": 7.811}, "sites": [["Mg", "1a", 0, 0, 0], ["Pd", "1b", 0, 0, 0.5], ["Pd", "1d", 0.5, 0.5, 0.5], ["Pd", "2e", 0, 0.5, 0.5], ["Pd", "2f", 0, 0.5, 0], ["Pd", "8r", 0.2512, 0.2512, 0.2459], ["Zn", "1c", 0.5, 0.5, 0]], "relaxed_in": "r²SCAN", "starting_structure": "a calculated one from the Alexandria database"}, "ground_state": {"method": "r²SCAN", "program": "our DFT code", "energy_above_hull_meV_per_atom": 10, "magnetic_order": "none"}, "run_times": {"this_property": ["Our DFT code, r²SCAN single point with Bader charges (16 atoms, 864 k-points): 38 s on 16 vCPUs (Intel Xeon)."]}}